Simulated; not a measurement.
{"formula": "LiSb3O8", "space_group": "P2_1/c", "property": "electric field gradients and quadrupole couplings", "method": {"name": "r²SCAN", "program": "dft", "known_error": "In our tests on 74 crystals, 83 quadrupole couplings of various elements lay typically 10% from the measured ones, and within 25% four times in five, though small ones can be far off."}, "notes": ["The gradients are for atoms at rest. Vzz is the tensor's principal value of largest size. A coupling is the size of eQVzz/h, for the isotope's tabulated quadrupole moment Q (Stone, IAEA, INDC(NDS)-0833, 2021). A site's number counts its element's sites in the structure's order.", "Spin–orbit coupling is left out, which can move the gradients at and beside Sb. In our tests it moved some heavy elements' by next to nothing, and Bi's in Bi₂Se₃ by over half.", "The remaining notes are on the crystal's structure and ground state.", "The gap in r²SCAN is typically 20 to 30% too narrow, by our tests."], "caution": "Some of these results are doubtful; see the notes after them.", "structure": {"cell": {"a": 5.624, "b": 4.721, "c": 10.3, "beta": 96.45}, "sites": [["Li", "2a", 0, 0, 0], ["Sb", "2d", 0.5, 0, 0.5], ["Sb", "4e", 0.2367, 0.0211, 0.7513], ["O", "4e", 0.0139, 0.1903, 0.1764], ["O", "4e", 0.2352, 0.6687, 0.0815], ["O", "4e", 0.2825, 0.2063, 0.9205], ["O", "4e", 0.4785, 0.7176, 0.8259]], "relaxed_in": "r²SCAN", "starting_structure": "a measured one from the Crystallography Open Database"}, "values": {"sites": {"Li": {"Vzz_1e21_V_per_m2": -0.063, "asymmetry": 0.63, "isotope": "7Li", "quadrupole_coupling_size_MHz": 0.061, "highest_NQR_line_MHz": 0.033}, "Sb1": {"Vzz_1e21_V_per_m2": 17.8, "asymmetry": 0.49, "Vzz_axis": "at 82° to its shortest bond (to O)", "isotope": "121Sb", "quadrupole_coupling_size_MHz": 233, "highest_NQR_line_MHz": 67.1}, "Sb2": {"Vzz_1e21_V_per_m2": -9.21, "asymmetry": 0.08, "Vzz_axis": "towards a neighbouring O", "isotope": "121Sb", "quadrupole_coupling_size_MHz": 121, "highest_NQR_line_MHz": 36.2}, "O1": {"Vzz_1e21_V_per_m2": 12.3, "asymmetry": 0.63, "isotope": "17O", "quadrupole_coupling_size_MHz": 7.59, "highest_NQR_line_MHz": 2.14}, "O2": {"Vzz_1e21_V_per_m2": -12.1, "asymmetry": 0.85, "isotope": "17O", "quadrupole_coupling_size_MHz": 7.47, "highest_NQR_line_MHz": 2.03}, "O3": {"Vzz_1e21_V_per_m2": 12.8, "asymmetry": 0.63, "isotope": "17O", "quadrupole_coupling_size_MHz": 7.92, "highest_NQR_line_MHz": 2.23}, "O4": {"Vzz_1e21_V_per_m2": -12.3, "asymmetry": 0.09, "isotope": "17O", "quadrupole_coupling_size_MHz": 7.64, "highest_NQR_line_MHz": 2.29}}}, "ground_state": {"method": "r²SCAN", "program": "dft", "energy_above_hull_meV_per_atom": 0, "magnetic_order": "none"}, "notes_on_the_results": {"notes": ["By Löwdin's projections, Sb1's p orbital along the axis of Vzz holds 0.56 electrons, and the two across it 0.58 each on average; Sb2's p orbital along the axis of Vzz holds 0.58 electrons, and the two across it 0.58 each on average. These counts move charge from anions to cations, so they compare only between sites with like neighbours, and to about 0.03 electron. In our tests an imbalance of under 0.2 electron followed the gradient poorly.", "Where the asymmetry is near 1, Vzz's sign and axis say little."]}, "run_times": {"this_property": ["r²SCAN single point with electric field gradients (24 atoms, 144 k-points): 8 s on 16 vCPUs (AMD EPYC).", "r²SCAN single point (24 atoms, 144 k-points): 14 s on 16 vCPUs (AMD EPYC).", "Together these used 5.9 vCPU-minutes."]}}